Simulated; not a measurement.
{"material": "amorphous SiO₂/largely crystalline HfO₂ with an oxide layer of 75% V and 25% Be", "family": "dipole layers between amorphous silica and largely crystalline hafnia", "design": {"dopant": "Be", "codopant": "V", "share": 75}, "added_cations_1e14_per_cm2": {"Be": 1.81, "V": 5.44}, "method": "Learned potentials made this structure. NEP89 quenched the two films, and PET-MAD relaxed them, and then, with every mass set to 25 u, melted the middle of the stack at 5000 K, held it at 3200 K for 4.5 ps, cooled it to 1400 K in 9 ps and then to 100 K, and relaxed it. r²SCAN at 500 eV (PAW, Γ point, dipole correction) then relaxed it for up to 12 steps, towards 0.12 eV/Å. Atoms tagged 0 stayed where the potentials put them, and those tagged 2 moved as one body. The undoped stacks' and crystalline oxides' values were calculated beforehand in the DFT code, with the same PAW files. A threshold shift is the vacuum step of a blank, which is the same stack with a layer of HfO₂, less this stack's.", "check_against_measurements": "This method missed its check: for six elements, differences between mean shifts were 0.32 V off, where 0.25 was allowed and predicting no change gives 0.44. That supports a large change's direction, and not its size. The other quantities are unchecked. No measured shift was compared for Be. No measured shift was compared for V.", "limits": "There is no silicon channel, gate metal or fixed charge, and the layer was put at the interface by hand. The potentials have no explicit long-range electrostatics. PET-MAD's energies favour large dipoles more than r²SCAN's do, so it probably exaggerates differences between layers. The slab's free faces can set its gap. The melt's height is fixed by an assumed volume for each oxide, which the added thickness mostly repeats.", "note": "This is one small glass. Its step scatters from glass to glass by 0.6 to 1.2 V, depending on the layer, so only the mean of many is a prediction. A state's shares are as the DFT code divides it among the atoms, and another division would give other shares.", "zero_of_the_shifts": "The blank only adds HfO₂ to HfO₂, which should shift nothing, yet its vacuum step lies 0.26 ± 0.05 V from that of the stack with no layer, for an unknown cause. So the zero of these shifts is unsure by about that much, and those from the blank were mostly more negative than the measured ones.", "threshold_shift_of_all_cells_V": {"mean": 0.0, "standard_error": 0.072, "cells": 127, "mean_from_the_stack_with_no_layer": 0.265}, "r2SCAN": {"vacuum_step_hafnia_less_silica_eV": -1.07, "slab_gap_eV": 1.975, "highest_filled_state_shares": {"Si": 0.0, "O": 0.95, "Hf": 0.04, "V": 0.0, "Be": 0.0}, "lowest_empty_state_shares": {"Si": 0.0, "O": 0.25, "Hf": 0.02, "V": 0.72, "Be": 0.0}, "threshold_shift_V": 0.219, "largest_force_left_eV_per_angstrom": 0.104, "dopants": {"Be": {"effective_coordination_number": 3.12, "oxygen_bond_angstrom": 1.594, "share_of_its_oxygens_on_Si": 0.57, "share_of_its_oxygens_on_Hf": 0.29}, "V": {"effective_coordination_number": 3.71, "oxygen_bond_angstrom": 1.713, "share_of_its_oxygens_on_Si": 0.15, "share_of_its_oxygens_on_Hf": 0.45}}, "Si_O_Si_bridges": 44, "oxygens_on_one_Si": 8, "O_O_bonds": 0}, "structure_from_the_learned_potentials": {"cell_angstrom": [10.5, 10.5, 30.0], "elements": "Si O Si O O O O O O Si O O O O Si Si O Si O Si O O O O Si O Si Si O O Si O O Si Si Si O O O Si O Si O O O Si Si Si Si O O O O O O O O O O O Si Si O O Si O O Si O O O O O O O Hf Hf O O Hf O O O Hf O O Hf O Hf O O Hf O Hf O O Hf Hf O O Hf O O Hf O O O O Hf Hf Hf O O O O O Hf O Hf O O O O O O O O Hf Hf O O O Hf Hf Hf O O O O O O Hf Hf O V O Be O O O O O O O O V O V V O V Be O O O O V O O", "tags": "0001010000110101000111100111100111110110010100100001100100011101111000111121211111212121212121111122121121212222111221222221121112212212122212221111111111111111111111111", "positions_angstrom": [[9.522, 5.212, 6.68], [1.116, 10.161, 7.89], [8.882, 2.516, 6.673], [8.416, 8.207, 12.821], [2.77, 6.05, 5.847], [8.232, 3.094, 12.626], [8.828, 3.955, 5.896], [6.67, 3.954, 9.246], [2.35, 8.626, 5.965], [1.227, 9.735, 6.301], [5.894, 7.213, 16.298], [1.067, 8.089, 16.783], [7.623, 1.512, 6.406], [4.19, 8.389, 10.215], [9.323, 7.994, 6.62], [3.423, 4.403, 9.427], [2.025, 3.406, 5.585], [4.542, 7.228, 9.13], [2.175, 1.933, 7.636], [2.75, 9.143, 10.357], [8.676, 1.355, 10.66], [0.883, 1.813, 9.886], [2.095, 1.898, 12.294], [5.944, 7.46, 8.312], [6.15, 8.318, 6.932], [2.381, 9.516, 11.908], [9.608, 7.208, 12.336], [10.472, 8.202, 9.605], [2.824, 0.12, 9.641], [8.635, 5.38, 8.047], [1.447, 2.0, 6.178], [7.586, 9.446, 10.681], [6.26, 2.1, 11.177], [7.42, 9.363, 12.289], [9.266, 4.185, 11.986], [1.38, 2.802, 11.073], [1.71, 0.561, 5.458], [4.298, 3.084, 9.735], [3.751, 9.012, 16.46], [3.375, 7.465, 6.416], [9.518, 6.581, 5.837], [7.678, 1.742, 11.903], [7.717, 8.217, 6.512], [4.304, 5.739, 9.749], [3.365, 7.484, 8.041], [2.111, 4.739, 6.561], [5.388, 8.714, 16.328], [8.258, 4.146, 9.023], [6.875, 0.624, 7.572], [3.033, 4.495, 7.857], [9.944, 7.774, 8.126], [5.909, 8.976, 12.538], [0.211, 3.418, 12.014], [5.924, 9.937, 7.024], [8.842, 2.826, 8.271], [10.073, 9.742, 9.966], [4.935, 7.755, 5.96], [0.576, 4.932, 7.06], [10.242, 9.147, 5.931], [1.572, 8.178, 9.787], [8.619, 10.413, 9.922], [5.829, 2.642, 9.709], [5.98, 1.523, 8.564], [9.779, 7.24, 10.709], [4.89, 9.544, 13.651], [8.953, 4.398, 10.43], [10.203, 8.857, 18.656], [1.67, 0.915, 8.788], [10.326, 1.927, 6.301], [8.086, 10.448, 8.417], [2.151, 4.076, 10.413], [3.824, 8.327, 13.744], [8.449, 2.772, 16.864], [10.253, 6.307, 18.626], [1.36, 4.641, 24.538], [1.356, 10.246, 19.258], [8.366, 6.086, 23.008], [1.368, 0.255, 17.146], [1.713, 9.695, 14.675], [10.048, 7.586, 20.386], [6.12, 3.602, 18.295], [8.125, 8.804, 20.072], [6.609, 2.25, 22.532], [10.103, 2.383, 20.291], [1.354, 2.197, 24.475], [1.028, 4.379, 14.281], [3.109, 3.493, 24.114], [1.259, 6.277, 20.747], [6.61, 3.5, 24.118], [1.332, 3.595, 20.616], [4.864, 9.892, 24.534], [3.139, 2.476, 20.406], [10.107, 7.493, 22.517], [3.061, 7.659, 20.386], [8.386, 1.353, 20.99], [5.018, 8.771, 20.444], [8.169, 9.943, 18.307], [1.454, 4.863, 19.009], [6.614, 10.22, 22.721], [8.366, 9.898, 24.532], [6.671, 2.291, 20.381], [3.114, 4.964, 22.722], [3.139, 1.038, 19.009], [4.779, 10.298, 19.186], [10.11, 10.219, 22.711], [3.177, 3.788, 18.831], [3.108, 2.243, 22.527], [10.024, 6.416, 15.84], [4.864, 0.834, 23.012], [10.114, 8.747, 24.1], [1.361, 0.831, 23.0], [10.102, 2.247, 22.521], [3.035, 9.09, 18.957], [2.849, 2.54, 14.87], [8.4, 6.382, 20.912], [8.362, 2.205, 24.484], [4.864, 6.082, 23.011], [4.972, 3.576, 20.616], [3.115, 8.745, 24.105], [6.624, 7.498, 22.526], [3.117, 7.491, 22.522], [3.116, 10.216, 22.714], [4.858, 4.644, 24.542], [5.754, 9.623, 15.034], [4.9, 1.059, 20.859], [1.363, 7.45, 24.47], [3.113, 6.262, 18.946], [10.19, 1.644, 16.947], [6.674, 7.481, 20.45], [8.373, 7.454, 24.483], [6.613, 4.971, 22.729], [6.707, 0.814, 19.017], [8.361, 0.838, 23.006], [1.363, 6.078, 23.004], [4.778, 5.047, 19.233], [4.856, 2.2, 24.488], [8.336, 3.517, 19.642], [4.869, 7.451, 24.481], [8.363, 4.648, 24.539], [10.112, 4.965, 22.718], [4.822, 6.265, 20.907], [6.619, 8.748, 24.11], [10.109, 3.494, 24.11], [1.364, 9.892, 24.525], [2.056, 9.402, 16.21], [7.876, 5.359, 17.182], [6.941, 6.699, 17.312], [4.166, 0.404, 13.238], [6.019, 9.42, 17.696], [9.927, 0.834, 18.945], [7.652, 0.415, 12.843], [9.271, 5.631, 12.703], [2.619, 6.716, 12.04], [0.334, 1.886, 14.996], [1.302, 1.079, 20.817], [9.951, 7.418, 17.314], [8.956, 0.149, 16.67], [7.782, 3.884, 17.929], [1.111, 5.688, 15.43], [8.294, 7.93, 17.362], [1.514, 2.675, 14.06], [2.884, 0.44, 12.486], [6.266, 6.444, 18.781], [0.25, 3.19, 18.362], [2.206, 6.738, 14.748], [1.667, 5.097, 16.864], [2.261, 7.792, 13.123], [1.249, 8.793, 20.689], [0.429, 7.742, 13.072]]}, "structure_after_r2SCAN": {"cell_angstrom": [10.5, 10.5, 30.0], "elements": "Si O Si O O O O O O Si O O O O Si Si O Si O Si O O O O Si O Si Si O O Si O O Si Si Si O O O Si O Si O O O Si Si Si Si O O O O O O O O O O O Si Si O O Si O O Si O O O O O O O Hf Hf O O Hf O O O Hf O O Hf O Hf O O Hf O Hf O O Hf Hf O O Hf O O Hf O O O O Hf Hf Hf O O O O O Hf O Hf O O O O O O O O Hf Hf O O O Hf Hf Hf O O O O O O Hf Hf O V O Be O O O O O O O O V O V V O V Be O O O O V O O", "tags": "0001010000110101000111100111100111110110010100100001100100011101111000111121211111212121212121111122121121212222111221222221121112212212122212221111111111111111111111111", "positions_angstrom": [[9.522, 5.212, 6.68], [1.116, 10.161, 7.89], [8.882, 2.516, 6.673], [8.398, 8.236, 12.803], [2.77, 6.05, 5.847], [8.218, 3.118, 12.62], [8.828, 3.955, 5.896], [6.67, 3.954, 9.246], [2.35, 8.626, 5.965], [1.227, 9.735, 6.301], [5.646, 7.278, 16.427], [0.826, 8.186, 16.856], [7.623, 1.512, 6.406], [4.178, 8.382, 10.225], [9.323, 7.994, 6.62], [3.41, 4.399, 9.433], [2.025, 3.406, 5.585], [4.542, 7.228, 9.13], [2.175, 1.933, 7.636], [2.739, 9.142, 10.397], [8.656, 1.359, 10.671], [0.881, 1.817, 9.892], [2.001, 1.869, 12.351], [5.944, 7.46, 8.312], [6.15, 8.318, 6.932], [2.385, 9.502, 11.955], [9.582, 7.23, 12.321], [10.455, 8.205, 9.612], [2.804, 0.116, 9.667], [8.635, 5.38, 8.047], [1.447, 2.0, 6.178], [7.495, 9.498, 10.717], [6.245, 2.108, 11.176], [7.38, 9.4, 12.335], [9.25, 4.21, 11.988], [1.366, 2.788, 11.106], [1.71, 0.561, 5.458], [4.291, 3.081, 9.717], [3.546, 9.134, 16.624], [3.375, 7.465, 6.416], [9.518, 6.581, 5.837], [7.66, 1.762, 11.909], [7.717, 8.217, 6.512], [4.289, 5.741, 9.751], [3.365, 7.484, 8.041], [2.111, 4.739, 6.561], [5.168, 8.788, 16.468], [8.258, 4.146, 9.023], [6.875, 0.624, 7.572], [3.033, 4.495, 7.857], [9.944, 7.774, 8.126], [5.891, 9.01, 12.7], [0.207, 3.45, 12.05], [5.924, 9.937, 7.024], [8.842, 2.826, 8.271], [10.024, 9.732, 9.988], [4.935, 7.755, 5.96], [0.576, 4.932, 7.06], [10.242, 9.147, 5.931], [1.554, 8.183, 9.823], [8.573, 10.412, 9.942], [5.822, 2.646, 9.704], [5.98, 1.523, 8.564], [9.749, 7.236, 10.699], [4.827, 9.596, 13.772], [8.968, 4.388, 10.424], [9.949, 8.894, 18.765], [1.67, 0.915, 8.788], [10.326, 1.927, 6.301], [8.086, 10.448, 8.417], [2.154, 4.057, 10.441], [3.745, 8.391, 13.901], [8.164, 2.804, 16.987], [10.012, 6.359, 18.718], [1.07, 4.691, 24.672], [1.08, 10.285, 19.388], [8.075, 6.136, 23.142], [1.118, 0.318, 17.253], [1.565, 9.779, 14.766], [9.775, 7.618, 20.509], [5.839, 3.654, 18.429], [7.858, 8.838, 20.176], [6.318, 2.3, 22.666], [9.815, 2.424, 20.418], [1.063, 2.248, 24.609], [0.806, 4.408, 14.414], [2.819, 3.544, 24.248], [0.974, 6.322, 20.876], [6.32, 3.55, 24.252], [1.041, 3.643, 20.744], [4.573, 9.942, 24.669], [2.854, 2.511, 20.539], [9.817, 7.543, 22.651], [2.781, 7.703, 20.52], [8.104, 1.399, 21.115], [4.753, 8.821, 20.559], [7.898, 10.004, 18.438], [1.178, 4.895, 19.137], [6.323, 10.27, 22.855], [8.076, 9.948, 24.666], [6.39, 2.342, 20.516], [2.823, 5.014, 22.857], [2.864, 1.082, 19.137], [4.508, 10.342, 19.311], [9.819, 10.27, 22.845], [2.9, 3.826, 18.973], [2.818, 2.293, 22.661], [9.842, 6.457, 15.959], [4.573, 0.885, 23.146], [9.823, 8.797, 24.235], [1.071, 0.882, 23.134], [9.812, 2.297, 22.655], [2.752, 9.129, 19.1], [2.599, 2.549, 14.936], [8.123, 6.429, 21.039], [8.071, 2.255, 24.618], [4.573, 6.133, 23.145], [4.691, 3.628, 20.758], [2.824, 8.796, 24.239], [6.333, 7.548, 22.66], [2.826, 7.542, 22.656], [2.825, 10.266, 22.848], [4.567, 4.694, 24.677], [5.607, 9.699, 15.197], [4.617, 1.102, 20.983], [1.072, 7.5, 24.604], [2.836, 6.308, 19.089], [9.91, 1.683, 17.048], [6.4, 7.525, 20.578], [8.082, 7.504, 24.617], [6.322, 5.021, 22.863], [6.431, 0.878, 19.15], [8.071, 0.889, 23.14], [1.072, 6.128, 23.138], [4.498, 5.089, 19.373], [4.566, 2.251, 24.622], [8.053, 3.558, 19.77], [4.578, 7.501, 24.615], [8.072, 4.699, 24.673], [9.822, 5.015, 22.852], [4.549, 6.315, 21.036], [6.328, 8.798, 24.245], [9.818, 3.544, 24.244], [1.074, 9.942, 24.659], [1.84, 9.49, 16.32], [7.626, 5.408, 17.339], [6.673, 6.737, 17.441], [4.116, 0.443, 13.299], [5.799, 9.469, 17.845], [9.652, 0.879, 19.058], [7.642, 0.45, 12.869], [9.243, 5.659, 12.696], [2.676, 6.703, 12.166], [0.082, 1.931, 15.076], [1.016, 1.126, 20.94], [9.715, 7.489, 17.418], [8.693, 0.183, 16.79], [7.502, 3.919, 18.053], [0.928, 5.731, 15.54], [8.059, 7.966, 17.464], [1.267, 2.695, 14.126], [2.825, 0.449, 12.556], [5.988, 6.489, 18.902], [-0.035, 3.236, 18.475], [2.047, 6.774, 14.846], [1.462, 5.152, 16.986], [2.234, 7.78, 13.217], [0.956, 8.847, 20.824], [0.41, 7.763, 13.048]]}, "run_times": ["melt and quench of 2 cells with the learned potential PET-MAD, 64 runs (169 atoms): 3,076 to 5,686 s each on 4 vCPUs (AMD EPYC, Intel Xeon).", "r²SCAN relaxation, 127 runs (169 atoms): 107 to 1,197 s each on 16 vCPUs (AMD EPYC, Intel Xeon).", "HSE06 single point, 4 runs (169 atoms): 589 to 665 s each on 16 vCPUs (AMD EPYC)."]}